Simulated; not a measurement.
{"property": "migration barrier of a dopant or an impurity", "host": "HfSiO4", "host_structure": "zircon-type", "guest": "Ge", "defect": "interstitial Ge", "charge": 4, "unpaired_electrons": 0, "choice_of_charge": "A rough first look in r²SCAN tried the charges +4, +2 and 0. This one was taken as the lowest of those over part of the gap. It needn't be the stable one at a given Fermi level.", "definition": "The highest point of the lowest path that was found on which the guest can travel without end in at least one direction, counted from the defect's lowest form (a form is a relaxed local minimum), at a fixed charge and spin. As for diffusion in equilibrium, the path needn't pass through that form, though a guest that starts there has to get out of it first. The guest may take a host atom's site while that atom stays beside it (within 3.3 Å for the lowest form, unless the path has a lower one, and about 4.7 Å on the way, or 0.3 Å more in the larger cell). It leaves out the energy to form the defect, and any trapping at others.", "method": "Plane-wave PAW DFT in our DFT code, on the host's r²SCAN lattice, with the supercell fixed and all atoms free. Forms were relaxed from many starts and joined by climbing-image elastic bands, in r²SCAN at 420 eV, in 96 sites with one mean-value k-point. The search then went on from its low forms and hops in 324 sites with the Γ point. In all it took 116 relaxations and 93 bands in r²SCAN. r²SCAN's barrier is from single points on the deciding structures, at 520 eV with one mean-value k-point. HSE06's adds to each of those the change from r²SCAN to HSE06 in the 96-site cell, where both relaxed the forms and the bands. HSE06 had no search of its own. The barrier has no spin polarisation. Single points at 420 eV, with the searches' k-points, then tested the lowest form and the highest saddle against r²SCAN's triplet and, if that lay under 2.5 eV above, against a start with opposite spins. Warnings about magnetism can come from those. A charged cell has a uniform background, and no correction, which would nearly cancel in a barrier. There is no zero-point, thermal, spin–orbit or added dispersion term.", "known_errors": "Against measured barriers of interstitials, r²SCAN missed 13 in covalent semiconductors, mostly silicon, by 0.11 eV on average (at worst 0.75 too low); 5 of H, Li and He in TiO₂, SnO₂ and In₂O₃ by 0.42 eV on average (at worst 1.15 too low); and 10 loosely measured ones, most in nitrides, by 0.43 eV on average (at worst 1.15 too low). HSE06 did about as well. None was of a halogen or in HfO₂, ZrO₂ or Al₂O₃, and a measured barrier can include trapping or be along a harder direction. The search can miss a lower form or path. A second one, with other random starts and twice the effort, moved 3 of 97 barriers by over 0.1 eV. VASP, on the same structures, came within 0.02 eV of 18 r²SCAN barriers of closed-shell defects in hosts with a gap, on average, and 0.11 at worst.", "doubts": ["Some of these results are doubtful; see the notes after them."], "migration_barrier_eV": {"r2SCAN": 1.26, "HSE06": 1.25}, "r2SCAN_barrier_is_for_travel": "along [0 0 1]", "directions": {"about": "These are r²SCAN's as relaxed, and those by extent count from form A. Directions and planes are in the conventional cell, and stand for their equivalents, which together may span more dimensions than one path does. All but the lowest had a lighter search, and so are upper bounds.", "r2SCAN_barriers_by_extent_of_travel_eV": {"along [0 0 1]": 1.26, "in all three dimensions": 2.31}}, "path": {"about": "Structures and energies here are r²SCAN's as relaxed, before the final single points, and energies count from form A. A letter stands for all of a form's copies by symmetry, and a hop may be taken either way. Up to five of the lowest forms are listed, with those on the path. Other atoms than those named may lie well off their sites.", "forms": {"A": {"r2SCAN_energy_eV": 0.0, "is": "Ge between the sites, with a displaced Si atom 3.5 Å from it. Nearest to the guest are 4 O at 1.70 to 1.83 Å."}, "B": {"r2SCAN_energy_eV": 0.66, "is": "Ge between the sites. Nearest to the guest are 6 O at 1.83 to 1.92 Å."}, "C": {"r2SCAN_energy_eV": 0.75, "is": "Ge between the sites, with a displaced Si atom 3.0 Å from it. Nearest to the guest are 5 O at 1.69 to 2.10 Å."}, "D": {"r2SCAN_energy_eV": 0.84, "is": "Ge between the sites. Nearest to the guest are 6 O at 1.73 to 2.05 Å."}, "E": {"r2SCAN_energy_eV": 1.07, "is": "Ge 0.8 Å from a site of Si, with a displaced Si atom 2.9 Å from it. Nearest to the guest are 4 O at 1.69 to 1.89 Å."}, "F": {"r2SCAN_energy_eV": 1.09, "is": "Ge on a site of Si, with a displaced Si atom 2.6 Å from it. Nearest to the guest are 4 O at 1.67 to 1.85 Å."}}, "hops": [{"hop": 1, "between": ["D", "B"], "largest_moves": "Si by 0.8 Å and O by 0.7 Å", "r2SCAN_energies_along_it_eV": [0.84, 1.24, 1.04, 0.78, 0.66]}, {"hop": 2, "between": ["D", "A"], "largest_moves": "Si by 1.4 Å and Ge by 0.8 Å", "r2SCAN_energies_along_it_eV": [0.84, 1.02, 1.17, 1.26, 1.19, 0.64, 0.0], "is_the_highest": true}], "a_sequence_of_hops_that_repeats": [1, 2, 2, 1], "at_the_highest_saddle": "Nearest to the guest are 4 O at 1.69 to 1.81 Å."}, "r2SCAN_as_relaxed_by_sites_in_the_supercell_eV": {"96": 0.8, "324": 1.26, "96, for the larger cell's form and saddle": 1.26}, "structures": {"about": "The cells are the host's r²SCAN ones. The atoms are those within 4.5 Å of the guest, in Å from it, as r²SCAN relaxed them. The saddle needn't lie beside the lowest form.", "space_group": "I4_1/amd (141)", "conventional_cell_ang": [[6.582, 0.0, 0.0], [0.0, 6.582, 0.0], [0.0, 0.0, 5.971]], "supercell_ang": [[-9.872, 9.872, 8.957], [9.872, -9.872, 8.957], [9.872, 9.872, -8.957]], "lowest_form": ["Ge 0.00 0.00 0.00", "O 1.19 0.09 1.20", "O -0.09 -1.19 -1.20", "O -1.76 0.00 0.50", "O 0.01 1.76 -0.50", "Si -2.06 -1.33 1.53", "Si 1.33 2.06 -1.53", "O -2.13 0.83 -1.87", "O -0.83 2.13 1.87", "O -0.81 -1.35 2.55", "O 1.35 0.81 -2.55", "Hf 1.32 2.19 1.65", "Hf -2.19 -1.32 -1.66", "O 2.49 -1.39 -1.14", "O 1.39 -2.49 1.14", "Hf -2.21 2.21 0.00", "O -2.12 -2.43 0.36", "O 2.43 2.12 -0.36", "Hf 1.23 -1.21 3.05", "Hf 1.21 -1.23 -3.05", "Si 2.49 -2.49 0.00", "O 1.23 0.89 3.47", "O -0.89 -1.23 -3.47", "Si -2.08 2.04 -2.97", "Si -2.04 2.08 2.97", "O -3.27 2.06 1.89", "O -2.06 3.27 -1.89", "O 3.27 -1.07 2.60", "O 1.07 -3.27 -2.60", "O -3.28 -1.18 2.54", "O 1.18 3.28 -2.54", "O -2.07 -3.34 -1.95", "O 3.34 2.07 1.95", "O -4.15 -1.17 -1.06", "O 1.17 4.15 1.06"], "highest_saddle": ["Ge 0.00 0.00 0.00", "O 1.24 0.04 1.15", "O 0.03 -1.26 -1.17", "O 0.03 1.71 -0.58", "O -1.76 -0.08 0.43", "O -0.79 2.03 1.79", "Si -2.03 -1.42 1.47", "Si 1.37 2.01 -1.60", "O -2.06 0.74 -1.94", "O -0.78 -1.39 2.48", "Hf 1.38 2.13 1.61", "O 1.20 -2.60 0.91", "Hf -2.18 2.15 -0.07", "O 1.36 0.78 -2.64", "Hf -2.15 -1.40 -1.70", "O 2.54 -1.36 -1.19", "Si 1.70 -2.56 -0.61", "O 2.46 2.04 -0.43", "O -2.06 -2.51 0.29", "Hf 1.28 -1.28 2.96", "Hf 1.28 -1.20 -3.16", "O 1.29 0.81 3.40", "O -0.83 -1.30 -3.49", "O 1.07 -3.18 -2.14", "Si -2.00 2.00 2.90", "Si -2.03 1.96 -3.04", "O -3.23 1.99 1.82", "O -2.03 3.19 -1.96", "O -3.26 -1.27 2.47", "O 3.30 -1.28 2.47", "O 1.22 3.23 -2.61", "O 3.38 2.01 1.88", "O 1.21 4.08 1.00", "O -4.10 -1.26 -1.13", "O -2.00 -3.42 -2.00", "O -2.00 0.77 3.96"]}, "notes_on_the_results": {"doubts": ["r²SCAN's barrier changed by +0.46 eV from the smaller supercell to the larger, so it may not be converged in the cell's size."]}, "warnings_in_any_run_including_those_set_aside": {"cutoff_below_recommended": "The cutoff of 420 eV is below the recommended 500 eV.", "changed_orbitals": "An atom's p, d or f electrons moved to other orbitals or atoms between two SCF runs.", "neb_end_point": "The last end point is at least 0.024 eV higher than another geometry on the same side of the energy maximum, so the barrier from this end point is underestimated."}, "run_times": ["a first look at one charge, with several r²SCAN relaxations side by side, in our DFT code (97 atoms): 300 s on 16 vCPUs (AMD EPYC).", "a stretch of the search, which is many r²SCAN relaxations and elastic bands, in our DFT code, 3 runs (97 to 325 atoms): 4,677 to 6,181 s each on 16 vCPUs (AMD EPYC).", "r²SCAN single point, in our DFT code, 2 runs (97 atoms): 22 to 26 s each on 16 vCPUs (AMD EPYC).", "r²SCAN single point, at the higher cutoff and on the finer mesh, in our DFT code, 4 runs (325 atoms): 146 to 174 s each on 16 vCPUs (AMD EPYC).", "relaxations in r²SCAN and then in HSE06, in our DFT code (97 atoms): 94 s on 16 vCPUs (AMD EPYC).", "elastic bands in r²SCAN and then in HSE06, with their ends' relaxations, in our DFT code, 3 runs (97 atoms): 338 to 509 s each on 16 vCPUs (AMD EPYC).", "HSE06 single point, in our DFT code (97 atoms): 63 s on 16 vCPUs (AMD EPYC).", "r²SCAN single points that test a closed shell against spin-polarised states, in our DFT code, 3 runs (97 to 325 atoms): 76 to 436 s each on 16 vCPUs (AMD EPYC)."]}